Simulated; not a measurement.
{"property": "formation energy and charge levels of a defect in a 2D semiconductor or insulator", "host": "monolayer MoTe₂ (2H)", "formula": "MoTe2", "defect": "Mo on a site of Te beside a vacancy on a site of Te across the layer", "symbol": "Mo_Te–v_Te(across)", "series": ["Atoms on a site of Te, beside a vacancy on a site of Te across the layer, in monolayer MoTe₂, with what is put in changing", "Monolayers with Mo on the site of an anion beside a vacancy on the site of an anion across the layer, with the host changing"], "method": "Plane-wave PAW DFT in our DFT code, on a free-standing monolayer that repeats only in its plane, with no symmetry and no vibrations. r²SCAN+rVV10 made 119 rough relaxations in a cell of 36 sites at one k-point, from different sites, remade bonds, random moves and net spins, and from the lowest neutral shapes among 120 relaxations in the learned potential PET-MAD and in another. r²SCAN+rVV10 relaxed the lowest few at each charge in the main cell of 108 sites at Γ, and HSE06, which has no dispersion here, relaxed the lowest few of those, and each charge's shape at the next. r²SCAN+rVV10 also tried HSE06's lowest. rev-vdW-DF2 relaxed only r²SCAN+rVV10's lowest, or failing that HSE06's. Each of these three functionals has its own lattice, which is held. Forces were brought under 0.025 eV/Å. The charges from −2 to +2 were tried. The screened hybrid is a single point on HSE06's structure. It is r²SCAN with a share of exact exchange that follows the sheet's calculated screening, from 5% at short range to 100% at long range. Spin–orbit coupling is only in the values that name it, which are single points with any moment along the normal. Each listed charge's lowest state in the main cell was tested by our DFT code's search for lower electronic states. A charged cell is corrected to a lone defect by our own form of the dielectric-slab correction (after Komsa and others, Phys. Rev. X 4, 031044), with r²SCAN+rVV10's static polarisabilities and the far atoms' potentials.", "lab_check_and_known_error": "This kind missed its lab check for levels, sites and ionisation energies, and passed it for the type of doping. The levels were measured by tunnelling in Mo and W dichalcogenides on substrates, while these sheets are free, and are themselves uncertain by 0.1 to 0.35 eV. With spin–orbit shifts added, HSE06's one-electron levels missed 21 measured depths by 0.30 eV on average (14% of the gap, against a mark of 10%), mostly by being shallower, and ordered 87% of clearly different pairs rightly. Its charge transition levels missed 12 by 0.29 eV (15%), the screened hybrid's by 0.27 (14%), and both ordered only 55% rightly. HSE06 had the measured type of doping in 24 of 26 cases, and the site, shape or spin in 10 of 14, some of them measured on thicker crystals, and two hosts' ionisation energies missed by 3% on average. Before doubtful measurements were set aside those were 25 of 29, 10 of 15 and, for three hosts, 6%. No formation energy was checked against a measurement. In r²SCAN+rVV10, and mostly in Mo and W dichalcogenides, a cell about twice as large moved formation energies and levels by 0.02 eV on average (under 1% of the mean energy or gap), though a shallow carrier's can move by 0.2. In that functional VASP repeated 49 formation energies to 0.02 eV on average (0.7% of their mean size), and 99 levels to under 0.01 eV (0.3% of the gap). In 59 cases from across this kind, a search with three times the starts found an HSE06 state that was over 0.1 eV lower (4% of a typical gap) at 10 of 195 charges, by up to 0.85 eV, though at none in a Mo or W dichalcogenide.", "definitions": "A defect counts as named while its guests stay near their sites and no other atom leaves its own by most of a bond. Other defects of the same atoms, such as swaps, weren't searched in full. Charge transition levels are thermodynamic, between the lowest shapes and spins found at each charge, and include the weakly screened energy of charging a sheet in vacuum. Of the band gaps, only the screened hybrid's and G₀W₀'s have that energy too, so a level just beyond another method's edge (a negative depth) can be inside a free sheet's gap. The screened hybrid's depths can be a few tenths of an eV too large, as its gap is mostly wider than G₀W₀'s and lacks spin–orbit coupling. A substrate or a dielectric would narrow the gap, and make donors and acceptors shallower. A carrier spreads over the cell if its mean weight on the outer half of the atoms is over 60% of that on all. A charge that is only such a carrier isn't counted, and a method that doesn't hold a charge has no value for its levels. A defect that is positive at mid-gap acts as a donor, and one that is negative as an acceptor, while a neutral one may still be a deep trap. There two charges are given where a level lies within 0.1 eV, and a neutral defect's spread carrier counts as given up. The screening length is 2π times the in-plane polarisability. One-electron levels are Kohn–Sham eigenvalues above that method's valence band, aligned by the far atoms with no charge correction. They're among the ten bands on either side of the last filled one, less those that spread over the cell. Without spin or spin–orbit coupling each holds two electrons. HSE06's solid reservoirs have r²SCAN+rVV10's cells, which are scaled to its own minimum unless they hold layers, chains or molecules. In a limit that is rich in one of the host's elements, the monolayer sets the other's, and no further compound is considered. A method in which the monolayer is unstable against its elements has no such limits. Heights count from the bent sheet, and nearest atoms are in Å from the defect's middle, with z along the normal. Moments are Hirshfeld's. A small v is a vacancy.", "notes": ["Mo_Te–v_Te(across)(+1) has opposed moments in HSE06, which favours them, so it may be a broken-symmetry stand-in for the true spin state. Its largest moment is 0.7 μB there, and 0.5 in r²SCAN+rVV10.", "Mo_Te–v_Te(across)(0) has another spin within 0.05 eV in HSE06, so its spin is undecided.", "Mo_Te–v_Te(across)(0) has opposed moments in HSE06, which favours them, so it may be a broken-symmetry stand-in for the true spin state. Its largest moment is 0.5 μB there, and 0.0 in r²SCAN+rVV10.", "Mo_Te–v_Te(across)(-1) has opposed moments in HSE06, which favours them, so it may be a broken-symmetry stand-in for the true spin state. Its largest moment is 0.7 μB there, and 0.3 in r²SCAN+rVV10.", "Mo_Te–v_Te(across)(-2) has opposed moments in HSE06, which favours them, so it may be a broken-symmetry stand-in for the true spin state. Its largest moment is 0.9 μB there, and 0.7 in r²SCAN+rVV10.", "Mo_Te–v_Te(across)(-2) ended with other moments in rev-vdW-DF2 than it started with."], "host_values": {"lattice_constants_Å": {"HSE06": [3.512], "r²SCAN+rVV10": [3.54], "rev-vdW-DF2": [3.538]}, "bonds_in_HSE06_Å": {"Mo–Te": [2.7]}, "band_gap_eV": {"HSE06": 1.57, "screened hybrid": 1.9, "r²SCAN+rVV10": 1.17, "rev-vdW-DF2": 1.11, "r²SCAN+rVV10 with spin–orbit coupling": 1.04, "G₀W₀ from r²SCAN, on HSE06's structure": 1.67}, "valence_band_from_the_vacuum_eV": {"HSE06": -5.22, "screened hybrid": -5.4, "r²SCAN+rVV10": -5.08, "rev-vdW-DF2": -5.08, "r²SCAN+rVV10 with spin–orbit coupling": -4.95}, "static_screening_length_in_r²SCAN+rVV10_Å": 67.6, "carriers_trapped_by_the_perfect_sheet": {"about": "In the same cells and methods, the sheet with no defect was searched for a pair of holes or of electrons that traps itself, from joined atoms and broken bonds, and in HSE06 for a single carrier, from a few distortions. A positive depth means that they are lower trapped than in the band, and a negative one that the state is metastable. No barrier to trapping was calculated, and none of this was checked against a measurement.", "states": [{"carriers": "an electron", "structure_in_HSE06": "No bond is made or broken. The largest moment is 0.78 μB, on Mo.", "transition": "(0/-1)", "below_the_conduction_band_eV": {"HSE06": -0.06, "screened hybrid": 0.02}}, {"carriers": "two electrons", "structure_in_HSE06": "No bond is made or broken. The largest moment is 0.80 μB, on Mo.", "transition": "(0/-2)", "below_the_conduction_band_eV": {"HSE06": -0.33, "screened hybrid": -0.24}}]}, "formation_energy_eV_per_formula_unit": {"HSE06": -1.0, "r²SCAN+rVV10": -0.66, "rev-vdW-DF2": -0.53}}, "formation_energy_when_neutral_eV": {"from bcc Mo and solid Te (P3_121)": {"HSE06": 5.99, "r²SCAN+rVV10": 5.97, "rev-vdW-DF2": 5.58}, "Mo-rich": {"HSE06": 4.99, "r²SCAN+rVV10": 5.31, "rev-vdW-DF2": 5.04}, "Te-rich": {"HSE06": 6.99, "r²SCAN+rVV10": 6.63, "rev-vdW-DF2": 6.11}}, "energy_to_part_it_into_its_two_neutral_defects_eV": {"HSE06": 0.72, "r²SCAN+rVV10": 0.72, "rev-vdW-DF2": 0.77}, "charge_with_the_Fermi_level_at_mid_gap": {"HSE06": "0", "screened hybrid": "0", "r²SCAN+rVV10": "0", "rev-vdW-DF2": "0"}, "charges_stable_within_the_gap": {"HSE06": [1, 0, -1, -2], "screened hybrid": [1, 0, -1, -2]}, "charge_transition_levels": [{"transition": "(+2/+1)", "from_the_vacuum_eV": {"HSE06": -5.67, "screened hybrid": -5.59, "r²SCAN+rVV10": -5.61, "rev-vdW-DF2": -5.54, "r²SCAN+rVV10 with spin–orbit coupling": -5.58}, "above_the_valence_band_eV": {"HSE06": -0.46, "screened hybrid": -0.19, "r²SCAN+rVV10": -0.53, "rev-vdW-DF2": -0.46, "r²SCAN+rVV10 with spin–orbit coupling": -0.63}, "below_the_conduction_band_eV": {"HSE06": 2.03, "screened hybrid": 2.09, "r²SCAN+rVV10": 1.7, "rev-vdW-DF2": 1.57, "r²SCAN+rVV10 with spin–orbit coupling": 1.67}}, {"transition": "(+1/0)", "from_the_vacuum_eV": {"HSE06": -4.86, "screened hybrid": -4.87, "r²SCAN+rVV10": -4.93, "rev-vdW-DF2": -5.04, "r²SCAN+rVV10 with spin–orbit coupling": -4.91}, "above_the_valence_band_eV": {"HSE06": 0.35, "screened hybrid": 0.53, "r²SCAN+rVV10": 0.14, "rev-vdW-DF2": 0.04, "r²SCAN+rVV10 with spin–orbit coupling": 0.03}, "below_the_conduction_band_eV": {"HSE06": 1.22, "screened hybrid": 1.38, "r²SCAN+rVV10": 1.03, "rev-vdW-DF2": 1.06, "r²SCAN+rVV10 with spin–orbit coupling": 1.0}}, {"transition": "(0/-1)", "from_the_vacuum_eV": {"HSE06": -4.22, "screened hybrid": -4.07, "r²SCAN+rVV10": -4.16, "rev-vdW-DF2": -4.06, "r²SCAN+rVV10 with spin–orbit coupling": -4.15}, "above_the_valence_band_eV": {"HSE06": 1.0, "screened hybrid": 1.33, "r²SCAN+rVV10": 0.92, "rev-vdW-DF2": 1.02, "r²SCAN+rVV10 with spin–orbit coupling": 0.79}, "below_the_conduction_band_eV": {"HSE06": 0.57, "screened hybrid": 0.58, "r²SCAN+rVV10": 0.26, "rev-vdW-DF2": 0.08, "r²SCAN+rVV10 with spin–orbit coupling": 0.24}}, {"transition": "(-1/-2)", "from_the_vacuum_eV": {"HSE06": -3.8, "screened hybrid": -3.74, "r²SCAN+rVV10": -3.73, "rev-vdW-DF2": -3.72, "r²SCAN+rVV10 with spin–orbit coupling": -3.72}, "above_the_valence_band_eV": {"HSE06": 1.41, "screened hybrid": 1.66, "r²SCAN+rVV10": 1.34, "rev-vdW-DF2": 1.36, "r²SCAN+rVV10 with spin–orbit coupling": 1.23}, "below_the_conduction_band_eV": {"HSE06": 0.16, "screened hybrid": 0.24, "r²SCAN+rVV10": -0.17, "rev-vdW-DF2": -0.25, "r²SCAN+rVV10 with spin–orbit coupling": -0.19}}], "agreement_of_the_methods": "HSE06, r²SCAN+rVV10 and rev-vdW-DF2 agree on the sign of the formation energy from the elements, and span 0.41 eV, or 7% of the largest. HSE06, screened hybrid, r²SCAN+rVV10 and rev-vdW-DF2 agree on its charge at mid-gap. From the vacuum, the 4 functionals' (+2/+1) levels span 0.13 eV, or 8% of HSE06's gap. From the vacuum, the 4 functionals' (+1/0) levels span 0.18 eV, or 11% of HSE06's gap. From the vacuum, the 4 functionals' (0/-1) levels span 0.16 eV, or 10% of HSE06's gap. From the vacuum, the 4 functionals' (-1/-2) levels span 0.08 eV, or 5% of HSE06's gap.", "states": [{"charge": 2, "method": "HSE06", "net_spin_μB": 0, "structure": "One Mo lies 0.25 Å inwards from a site of Te, with 3 Mo at 2.39 Å and 6 Te at 3.45 Å. A site of Te is empty, and around it Mo–Mo is 3.25 Å, against 3.51 Å in the perfect sheet. The two sites are 3.58 Å apart, one above the other.", "Bader_charges_e": ["Mo +0.21"], "one_electron_levels_in_the_gap_eV": {"HSE06": ["0.76 (×2): empty, 72% on Mo, 28% on Te", "1.32 (×2): empty, 80% on Mo, 20% on Te"], "r²SCAN+rVV10 with spin–orbit coupling": ["0.29 (×2): empty", "0.34 (×2): empty", "0.81 (×4): empty"]}, "charge_correction_eV": 2.6, "nearest_atoms": ["Mo 0.00 0.00 1.57", "Mo -1.62 0.94 0.08", "Mo 1.62 0.93 0.08", "Mo 0.00 -1.87 0.08", "Te 3.41 0.00 -1.79", "Te 1.71 -2.95 -1.79", "Te 1.70 2.95 -1.79", "Te -1.70 -2.95 -1.79", "Te -3.41 0.00 -1.79", "Te -1.70 2.95 -1.79", "Te 1.73 2.97 1.84", "Te -1.71 -2.98 1.84", "Te -3.44 0.01 1.84", "Te -1.72 2.97 1.84", "Te 3.44 0.01 1.84", "Te 1.72 -2.98 1.84"]}, {"charge": 1, "method": "HSE06", "net_spin_μB": 1, "structure": "One Mo lies 0.27 Å inwards and 0.11 Å sideways from a site of Te, with 3 Mo at 2.40 Å and 2 Te at 3.34 Å. A site of Te is empty, and around it Mo–Mo is 3.20 (×2) and 3.44 Å, against 3.51 Å in the perfect sheet. The two sites are 3.58 Å apart, one above the other.", "largest_moments_μB": ["Mo 0.69", "Mo 0.69", "Mo -0.44", "Mo -0.08"], "Bader_charges_e": ["Mo +0.17"], "one_electron_levels_in_the_gap_eV": {"HSE06": ["1.17: up, empty, 73% on Mo, 27% on Te", "1.36 (×2): up, empty, 78% on Mo, 22% on Te", "1.55: up, empty, 72% on Mo, 28% on Te", "0.99: down, empty, 72% on Mo, 28% on Te", "1.04: down, empty, 70% on Mo, 30% on Te", "1.35: down, empty, 80% on Mo, 20% on Te"], "r²SCAN+rVV10 with spin–orbit coupling": ["0.51: empty", "0.57: empty", "0.64: empty", "0.85 (×2): empty", "0.88: empty"]}, "charge_correction_eV": 0.66, "nearest_atoms": ["Mo 0.00 0.05 1.54", "Mo 0.00 -1.87 0.11", "Mo -1.72 0.82 0.05", "Mo 1.72 0.82 0.05", "Te -1.72 2.90 1.81", "Te 1.72 2.90 1.81", "Te -1.70 -2.97 -1.76", "Te 1.71 -2.97 -1.76", "Te -1.72 2.89 -1.77", "Te 1.72 2.89 -1.77", "Te -1.73 -3.01 1.84", "Te 1.73 -3.01 1.84", "Te 3.47 -0.09 -1.84", "Te -3.47 -0.09 -1.84", "Te 3.50 -0.06 1.84", "Te -3.50 -0.06 1.84"]}, {"charge": 0, "method": "HSE06", "net_spin_μB": 0, "structure": "One Mo lies 0.28 Å inwards and 0.05 Å sideways from a site of Te, with 3 Mo at 2.38, 2.40 and 2.44 Å and 4 Te at 3.21, 3.30, 3.48 and 3.50 Å. A site of Te is empty, and around it Mo–Mo is 2.87, 3.45 and 3.48 Å, against 3.51 Å in the perfect sheet. The two sites are 3.58 Å apart, one above the other. Of the host's atoms, these have drawn together: Mo–Mo from 3.51 to 2.87 Å.", "largest_moments_μB": ["Mo -0.45", "Mo 0.42", "Mo -0.37", "Mo 0.33", "Mo 0.14", "Mo 0.11", "Mo -0.07"], "Bader_charges_e": ["Mo +0.16"], "one_electron_levels_in_the_gap_eV": {"HSE06": ["0.19: up, filled, 70% on Mo, 31% on Te", "1.16: up, empty, 73% on Mo, 27% on Te", "1.50: up, empty, 75% on Mo, 25% on Te", "0.08: down, filled, 70% on Mo, 30% on Te", "1.39: down, empty, 83% on Mo, 17% on Te", "1.45: down, empty, 73% on Mo, 27% on Te"], "r²SCAN+rVV10 with spin–orbit coupling": ["0.11 (×2): filled", "0.81 (×2): empty", "0.97 (×2): empty"]}, "nearest_atoms": ["Mo -0.02 0.00 1.53", "Mo 0.33 -1.82 0.04", "Mo 1.74 0.68 0.06", "Mo -1.72 0.95 0.06", "Te -1.61 -2.78 1.77", "Te -1.61 -2.80 -1.68", "Te 1.66 2.83 1.79", "Te 1.67 2.83 -1.70", "Te -1.73 2.96 -1.80", "Te -1.77 2.99 1.82", "Te -3.46 0.03 -1.83", "Te 3.51 -0.09 -1.86", "Te -3.51 0.05 1.84", "Te 1.86 -2.98 -1.88", "Te 3.54 -0.07 1.85", "Te 1.85 -3.02 1.84"], "next_states_found": [{"higher_by_eV": {"HSE06": 0.04}, "net_spin_μB": 2, "structure": "One Mo lies 0.31 Å inwards from a site of Te, with 3 Mo at 2.40 Å and 6 Te at 3.48 Å. A site of Te is empty, and around it Mo–Mo is 3.36 Å, against 3.51 Å in the perfect sheet. The two sites are 3.58 Å apart, one above the other."}, {"higher_by_eV": {"HSE06": 0.23}, "net_spin_μB": 0, "structure": "One Mo lies 0.90 Å along the normal and 1.22 Å sideways from a site of Mo, with 4 Mo at 2.42, 2.50, 3.06 and 3.26 Å and 4 Te at 2.74, 2.80 (×2) and 2.87 Å. From it, that site's other neighbours are 1 Te at 4.62 Å. One Mo lies 0.90 Å along the normal and 1.22 Å sideways from a site of Mo, with 4 Mo at 2.42, 2.50, 3.06 and 3.26 Å and 4 Te at 2.74, 2.80 (×2) and 2.86 Å. A site of Te is empty, and around it Mo–Mo is 2.79 Å, against 3.51 Å in the perfect sheet. A site of Te is empty, and around it Mo–Mo is 2.79 Å, against 3.51 Å in the perfect sheet. Of the host's atoms, these have drawn together: Mo–Mo from 3.51 to 2.79 Å. The sheet bends by 0.2 Å across the cell."}]}, {"charge": -1, "method": "HSE06", "net_spin_μB": 1, "structure": "One Mo lies 0.92 Å along the normal and 1.22 Å sideways from a site of Mo, with 4 Mo at 2.40, 2.51, 3.05 and 3.34 Å and 4 Te at 2.73, 2.85 (×2) and 2.87 Å. From it, that site's other neighbours are 1 Te at 4.66 Å. One Mo lies 0.76 Å along the normal and 1.23 Å sideways from a site of Mo, with 4 Mo at 2.40, 2.53, 2.96 and 3.29 Å and 4 Te at 2.74, 2.76, 2.85 and 2.87 Å. A site of Te is empty, and around it Mo–Mo is 2.74 Å, against 3.51 Å in the perfect sheet. A site of Te is empty, and around it Mo–Mo is 2.74 Å, against 3.51 Å in the perfect sheet. Of the host's atoms, these have drawn together: Mo–Mo from 3.51 to 2.74 Å. The sheet bends by 0.2 Å across the cell.", "largest_moments_μB": ["Mo 0.69", "Mo -0.58", "Mo 0.55", "Mo 0.45", "Mo -0.22", "Mo 0.18", "Mo -0.17"], "Bader_charges_e": ["Mo +0.45", "Mo +0.48"], "one_electron_levels_in_the_gap_eV": {"HSE06": ["0.12: up, filled, 73% on Mo, 27% on Te", "0.15: up, filled, 71% on Mo, 29% on Te", "1.19: up, empty, 68% on Mo, 32% on Te", "0.14: down, filled, 73% on Mo, 27% on Te", "1.04: down, empty, 73% on Mo, 27% on Te", "1.48: down, empty, 69% on Mo, 31% on Te"], "r²SCAN+rVV10 with spin–orbit coupling": ["0.10 (×2): filled", "0.18: filled", "0.64 (×2): empty", "0.95: empty"]}, "charge_correction_eV": 0.62, "nearest_atoms": ["Mo -0.19 0.81 -0.96", "Mo 0.66 -0.58 0.80", "Te 0.95 2.24 1.23", "Te 2.44 -0.27 -1.29", "Mo -2.43 0.18 -0.03", "Mo -1.12 -2.22 0.06", "Te 1.11 2.91 -2.15", "Te 3.05 -0.46 2.13", "Te -2.41 2.36 -1.87", "Te 0.83 -3.23 1.86", "Mo 2.88 -2.44 0.21", "Mo -0.71 3.74 -0.25", "Te 0.89 -3.22 -1.54", "Te -2.36 2.43 1.56", "Te -4.23 -0.49 1.85", "Te -4.25 -0.51 -1.83", "Te -2.56 -3.42 -1.83", "Te -2.60 -3.43 1.88", "Mo 2.85 3.66 -0.12", "Mo 4.60 0.67 0.09"], "next_states_found": [{"higher_by_eV": {"HSE06": 0.02}, "net_spin_μB": 1, "structure": "One Mo lies 0.29 Å inwards and 0.22 Å sideways from a site of Te, with 3 Mo at 2.37 and 2.42 (×2) Å and 3 Te at 3.10, 3.15 and 3.47 Å. A site of Te is empty, and around it Mo–Mo is 2.87, 3.16 and 3.61 Å, against 3.51 Å in the perfect sheet. The two sites are 3.58 Å apart, one above the other. Of the host's atoms, these have drawn together: Mo–Mo from 3.51 to 2.87 Å and Mo–Mo from 3.51 to 3.16 Å."}, {"higher_by_eV": {"HSE06": 0.29}, "net_spin_μB": 3, "structure": "One Mo lies 0.80 Å along the normal and 1.22 Å sideways from a site of Mo, with 4 Mo at 2.41, 2.56, 2.92 and 3.36 Å and 4 Te at 2.74, 2.80, 2.84 and 2.91 Å. From it, that site's other neighbours are 1 Te at 4.65 Å. One Mo lies 0.80 Å along the normal and 1.22 Å sideways from a site of Mo, with 4 Mo at 2.41, 2.56, 2.92 and 3.36 Å and 4 Te at 2.74, 2.80, 2.84 and 2.91 Å. A site of Te is empty, and around it Mo–Mo is 2.65 Å, against 3.51 Å in the perfect sheet. A site of Te is empty, and around it Mo–Mo is 2.65 Å, against 3.51 Å in the perfect sheet. Of the host's atoms, these have drawn together: Mo–Mo from 3.51 to 2.65 Å. The sheet bends by 0.2 Å across the cell."}]}, {"charge": -2, "method": "HSE06", "net_spin_μB": 0, "structure": "One Mo lies 0.78 Å along the normal and 1.24 Å sideways from a site of Mo, with 4 Mo at 2.39, 2.54, 2.94 and 3.37 Å and 4 Te at 2.74, 2.79, 2.85 and 2.93 Å. From it, that site's other neighbours are 1 Te at 4.63 Å. One Mo lies 0.78 Å along the normal and 1.24 Å sideways from a site of Mo, with 4 Mo at 2.39, 2.54, 2.94 and 3.37 Å and 4 Te at 2.74, 2.79, 2.84 and 2.93 Å. A site of Te is empty, and around it Mo–Mo is 2.70 Å, against 3.51 Å in the perfect sheet. A site of Te is empty, and around it Mo–Mo is 2.70 Å, against 3.51 Å in the perfect sheet. Of the host's atoms, these have drawn together: Mo–Mo from 3.51 to 2.70 Å. The sheet bends by 0.2 Å across the cell.", "largest_moments_μB": ["Mo 0.93", "Mo -0.93", "Mo 0.67", "Mo -0.67", "Mo 0.30", "Mo -0.30", "Mo -0.21"], "Bader_charges_e": ["Mo +0.47", "Mo +0.47"], "one_electron_levels_in_the_gap_eV": {"HSE06": ["0.06: up, filled, 66% on Mo, 34% on Te", "0.16: up, filled, 68% on Mo, 32% on Te", "0.27: up, filled, 71% on Mo, 29% on Te", "1.53: up, empty, 72% on Mo, 28% on Te", "0.07: down, filled, 66% on Mo, 34% on Te", "0.16: down, filled, 68% on Mo, 32% on Te", "0.27: down, filled, 71% on Mo, 29% on Te", "1.53: down, empty, 72% on Mo, 28% on Te"], "r²SCAN+rVV10 with spin–orbit coupling": ["0.04 (×2): filled", "0.18 (×2): filled", "0.29 (×2): filled", "1.03: empty"]}, "charge_correction_eV": 2.58, "nearest_atoms": ["Mo -0.19 0.89 -0.83", "Mo 0.68 -0.61 0.82", "Te 0.97 2.27 1.30", "Te 2.45 -0.29 -1.30", "Mo -2.49 0.12 -0.06", "Mo -1.14 -2.21 0.06", "Te 3.06 -0.48 2.18", "Te 1.11 2.89 -2.18", "Te -2.40 2.35 -1.87", "Te 0.83 -3.25 1.87", "Mo 2.89 -2.45 0.24", "Mo -0.68 3.73 -0.24", "Te -2.33 2.38 1.52", "Te 0.89 -3.21 -1.52", "Te -2.57 -3.43 -1.83", "Te -4.25 -0.51 1.83", "Te -2.62 -3.44 1.87", "Te -4.29 -0.55 -1.87", "Mo 2.84 3.68 -0.12", "Mo 4.61 0.62 0.12"], "next_states_found": [{"higher_by_eV": {"HSE06": 0.16}, "net_spin_μB": 2, "structure": "One Mo lies 0.79 Å along the normal and 1.23 Å sideways from a site of Mo, with 4 Mo at 2.41, 2.56, 2.92 and 3.37 Å and 4 Te at 2.74, 2.79, 2.84 and 2.91 Å. From it, that site's other neighbours are 1 Te at 4.63 Å. One Mo lies 0.80 Å along the normal and 1.23 Å sideways from a site of Mo, with 4 Mo at 2.41, 2.56, 2.93 and 3.36 Å and 4 Te at 2.74, 2.79, 2.84 and 2.91 Å. A site of Te is empty, and around it Mo–Mo is 2.64 Å, against 3.51 Å in the perfect sheet. A site of Te is empty, and around it Mo–Mo is 2.64 Å, against 3.51 Å in the perfect sheet. Of the host's atoms, these have drawn together: Mo–Mo from 3.51 to 2.64 Å. The sheet bends by 0.2 Å across the cell. Its moments are opposed (a broken-symmetry state), so this isn't a true gap between multiplets."}, {"higher_by_eV": {"HSE06": 0.2}, "net_spin_μB": 0, "structure": "One Mo lies 0.76 Å along the normal and 1.27 Å sideways from a site of Mo, with 4 Mo at 2.36, 2.47, 2.96 and 3.36 Å and 5 Te at 2.74, 2.79, 2.86, 2.95 and 3.50 Å. From it, that site's other neighbours are 1 Te at 4.59 Å. One Mo lies 0.75 Å along the normal and 1.27 Å sideways from a site of Mo, with 4 Mo at 2.36, 2.47, 2.96 and 3.36 Å and 5 Te at 2.74, 2.79, 2.86, 2.95 and 3.50 Å. A site of Te is empty, and around it Mo–Mo is 2.84 Å, against 3.51 Å in the perfect sheet. A site of Te is empty, and around it Mo–Mo is 2.84 Å, against 3.51 Å in the perfect sheet. Of the host's atoms, these have drawn together: Mo–Mo from 3.51 to 2.84 Å. The sheet bends by 0.2 Å across the cell."}]}], "lowest_neutral_shapes_of_the_search": [{"method": "r²SCAN+rVV10, roughly, in the small cell", "above_the_lowest_eV": 0.0, "net_spin_μB": 0, "structure": "One Mo lies 0.30 Å inwards and 0.07 Å sideways from a site of Te, with 3 Mo at 2.40 (×2) and 2.45 Å and 4 Te at 3.29 (×2), 3.48 and 3.50 Å. A site of Te is empty, and around it Mo–Mo is 2.85, 3.52 and 3.54 Å, against 3.54 Å in the perfect sheet. The two sites are 3.58 Å apart, one above the other. Of the host's atoms, these have drawn together: Mo–Mo from 3.54 to 2.85 Å."}, {"method": "r²SCAN+rVV10, roughly, in the small cell", "above_the_lowest_eV": 0.02, "net_spin_μB": 0, "structure": "One Mo lies 0.38 Å inwards and 0.37 Å sideways from a site of Te, with 3 Mo at 2.40 (×2) and 2.49 Å and 2 Te at 3.09 and 3.12 Å. A site of Te is empty, and around it Mo–Mo is 3.14, 3.20 and 3.74 Å, against 3.54 Å in the perfect sheet. The two sites are 3.58 Å apart, one above the other. Of the host's atoms, these have drawn together: Mo–Mo from 3.54 to 3.14 Å."}, {"method": "r²SCAN+rVV10, roughly, in the small cell", "above_the_lowest_eV": 0.11, "net_spin_μB": 2, "structure": "One Mo lies 0.36 Å inwards from a site of Te, with 3 Mo at 2.42 Å and 2 Te at 3.49 Å. A site of Te is empty, and around it Mo–Mo is 3.43 Å, against 3.54 Å in the perfect sheet. The two sites are 3.58 Å apart, one above the other."}, {"method": "r²SCAN+rVV10, roughly, in the small cell", "above_the_lowest_eV": 0.3, "net_spin_μB": 0, "structure": "One Mo lies 0.88 Å along the normal and 1.24 Å sideways from a site of Mo, with 4 Mo at 2.39, 2.49, 3.13 and 3.27 Å and 4 Te at 2.75, 2.84 (×2) and 2.92 Å. From it, that site's other neighbours are 1 Te at 4.63 Å. One Mo lies 0.88 Å along the normal and 1.24 Å sideways from a site of Mo, with 4 Mo at 2.39, 2.49, 3.13 and 3.28 Å and 4 Te at 2.75, 2.84 (×2) and 2.92 Å. A site of Te is empty, and around it Mo–Mo is 2.88 Å, against 3.54 Å in the perfect sheet. A site of Te is empty, and around it Mo–Mo is 2.88 Å, against 3.54 Å in the perfect sheet. Of the host's atoms, these have drawn together: Mo–Mo from 3.54 to 2.88 Å."}], "run_times": ["r²SCAN+rVV10 single point in our DFT code (36 atoms): 14 s on 4 vCPUs (AMD EPYC).", "r²SCAN+rVV10 rough relaxations of the search, up to eight in turn, in our DFT code, 22 runs (35 atoms): 119 to 4,303 s each on 4 vCPUs (AMD EPYC, Intel Xeon).", "relaxations with a learned potential, and not DFT (35 atoms): 11 s on one shared H100.", "relaxations with the learned potential PET-MAD, and not DFT (35 atoms): 83 s on 16 vCPUs (AMD EPYC).", "r²SCAN+rVV10 single point in our DFT code, 7 runs (107 to 108 atoms): 42 to 301 s each on 16 vCPUs (AMD EPYC, Intel Xeon, Intel Xeon 6975P-C).", "r²SCAN+rVV10 relaxation in our DFT code, 18 runs (107 atoms): 111 to 1,094 s each on 16 vCPUs (AMD EPYC, AMD EPYC 9755, Intel Xeon, Intel Xeon 6975P-C).", "HSE06 single point in our DFT code (108 atoms): 14 s on one H100.", "HSE06 relaxation in our DFT code, 10 runs (107 atoms): 383 to 7,736 s each on 16 vCPUs (AMD EPYC, AMD EPYC 9755, Intel Xeon, Intel Xeon 6975P-C).", "HSE06 relaxation in our DFT code, 8 runs (107 atoms): 12 to 90 s each on one H200.", "HSE06 search for a lower electronic state in our DFT code, 7 runs (107 atoms): 1,171 to 5,013 s each on 32 vCPUs (AMD EPYC 9755, Intel Xeon).", "r²SCAN+rVV10 search for a lower electronic state in our DFT code, 6 runs (107 atoms): 346 to 3,857 s each on 16 vCPUs (AMD EPYC, Intel Xeon).", "screened hybrid single point in our DFT code (108 atoms): 31 s on one H200.", "screened hybrid single point with a search for a lower electronic state in our DFT code, 4 runs (107 atoms): 51 to 237 s each on one H100.", "rev-vdW-DF2 single point in our DFT code (108 atoms): 26 s on 16 vCPUs (AMD EPYC).", "rev-vdW-DF2 relaxation with a search for a lower electronic state in our DFT code, 5 runs (107 atoms): 87 to 718 s each on 16 vCPUs (AMD EPYC, Intel Xeon).", "r²SCAN+rVV10 spin–orbit single point in our DFT code (108 atoms): 15 s on one H200.", "r²SCAN+rVV10 spin–orbit single point with a search for a lower electronic state in our DFT code, 4 runs (107 atoms): 23 to 84 s each on one H100.", "screened hybrid single point with a search for a lower electronic state in our DFT code (107 atoms): 7,877 s on 32 vCPUs (AMD EPYC 9755).", "r²SCAN+rVV10 spin–orbit single point with a search for a lower electronic state in our DFT code (107 atoms): 1,209 s on 32 vCPUs (Intel Xeon)."]}